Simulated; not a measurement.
{"formula": "SrPd2Bi2", "space_group": "C2/m", "property": "optical response and colour of a metal", "method": {"name": "r²SCAN+rVV10", "program": "dft", "known_error": "In our tests on 21 metals, its reflectance near 633 nm missed the measured one by 4 percentage points in the median, but by 19 to 28 in copper, TiN and AuAl₂, and in an earlier test by 38 in VN."}, "notes": ["The spectrum is that of independent particles, without local fields or spin–orbit coupling. The free electrons' damping isn't calculated, but taken as 0.1 eV. The transitions between bands are smeared by 0.1 eV, and their lifetimes, which would smooth peaks and dips, are left out.", "A reflectance is a flat surface's at normal incidence, and the colour is that of its mirror reflection in daylight. They and ε are means over polarisations. The film is free-standing and has that mean ε, and the sunlight is AM1.5G. The sphere is far smaller than the wavelength, and a value for a range is a mean over photon energy.", "The lowest plasmon is taken as the first energy at which ε₁ rises through zero with an ε₂ under 2, or under 5 if that zero is sharp. The strongest peak of energy loss can lie far higher. Over 8 eV ε₁ often grazes zero, so the plasmon can be many eV wide, and another zero could have counted. Its energy hasn't been tested against measurement."], "caution": "The crystal's structure or ground state is in some doubt; see the notes after the results.", "structure": {"cell": {"a": 6.525, "b": 7.103, "c": 6.255, "beta": 117.91}, "sites": [["Sr", "2a", 0, 0, 0], ["Pd", "4h", 0, 0.2019, 0.5], ["Bi", "4i", 0.3997, 0, 0.7204]], "relaxed_in": "r²SCAN+rVV10", "starting_structure": "a calculated one from the Alexandria database"}, "values": {"unscreened_plasma_energy_of_free_electrons_eV": 4.43, "least_unscreened_plasma_energy_over_polarisations_eV": 4.26, "polarisation_of_plasmon_and_onset": "none, as they are those of the mean ε", "lowest_plasmon_eV": 11.72, "interband_onset_eV": null, "reflectance_percent": {"450 nm": 40, "550 nm": 51, "633 nm": 51, "650 nm": 51}, "permittivity_at_633_nm": {"ε1": -0.51, "ε2": 15}, "interband_ε2": {"0.5 eV": 15, "0.75 eV": 18, "1 eV": 17, "1.25 eV": 16, "1.5 eV": 17, "2 eV": 15, "3 eV": 8.6, "5 eV": 7.3}, "plasmonic_quality_−ε1/ε2_at_633_nm": 0.03, "colour_CIELAB": {"L*": 76, "a*": -4, "b*": 10, "C*": 11}, "sunlight_absorbed_by_an_opaque_piece_percent": 48, "daylight_through_a_10_nm_film_percent": 33, "width_of_hyperbolic_range_eV": 0.0, "absorption_of_a_small_sphere_in_water_um2_per_um3": {"400 to 700 nm": 22, "700 to 1350 nm": 7.0}, "mean_interband_ε2_from_800_to_2500_nm": 17}, "ground_state": {"method": "r²SCAN+rVV10", "program": "dft", "energy_above_hull_meV_per_atom": 26, "magnetic_order": "none"}, "notes_on_the_results": {"notes": ["The free electrons' plasma energy is 4.43 eV (4.7 at 54° from a, 4.3 along b and 4.3 at 26° from c). The mean ε₁ first rises through zero at 1.18 eV, but with an ε₂ of 17 that is too damped to count as a plasmon. The lowest zero that is sharp, or has little loss, is the plasmon at 11.72 eV.", "Up to 8 eV, the mean ε₂ of the transitions between bands has a local peak of 18 at 0.7 eV. It is already over 1 at 0.3 eV, the lowest energy that is looked at, so no onset is given. A clear window, in which it stays under 1 just above the plasmon, is looked for only where the plasmon lies under 5 eV.", "At 633 nm, by axis, ε is −7.2 + 15i nearly perpendicular to the ab plane, 2.5 + 14i along b and 3.2 + 17i at 7° from a. Depending on the polarisation, the reflectance runs from 45 to 60%, a contrast of 15 points.", "The absorption of a small sphere of it in water has no strong, clear peak between 0.5 and 5 eV, but rises to 66 μm² per μm³ by 5 eV. The sphere's plasmon needs ε₁ near −3.5 and a small ε₂.", "From 0.93 eV to 2.96 eV, ε₁ is negative for one polarisation and positive for another, and that is the widest of several such stretches. But to count as hyperbolic it has to be larger in size than ε₂ in both, and no such range is 0.05 eV wide. Within that stretch it comes nearest at 1.12 eV, where ε is −17 + 27i nearly perpendicular to the ab plane and 9.2 + 12i at 6° from a.", "The remaining notes are on the crystal's structure and ground state.", "The crystal lies 26 meV per atom above another structure of this formula, one from the Materials Project in space group P2_1/m."]}, "run_times": {"this_property": ["r²SCAN+rVV10 single point with independent-particle optics (5 atoms, 504 k-points, 252-point k-mesh for the optics, 90 bands, k·p interpolation between the k-points): 95 s on 4 vCPUs (Intel Xeon)."]}}